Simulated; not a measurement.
{"series": "ZrO2 with 2 Sn on cation sites, in a cell of 32 formula units, as a (001) film", "what_changes": "the strain", "about": "These values are gathered from the members' own records, and the series may have further members that aren't given here. A pair of members is compared in the methods that have both. The methods disagree on it if two put it in opposite orders, each by more than any stated margin, and it's otherwise too close to tell if one is within that margin. Signs are counted likewise. A percentage is null where the mean size is within the margin. Agreement between methods doesn't show that they're right.", "quantities": [{"quantity": "the monoclinic (P2₁/c) phase's energy over that of the polar phase in the film's named orientation, in meV per formula unit", "methods_and_checks": ["DFT, from structures that the learned potential PET-MAD proposed. Each semilocal functional has its own relaxations, and any other method is a single point on those of r²SCAN+rVV10. A film is a bulk cell, strained from its own composition's stress-free polar phase. This phase takes its lowest orientation on that plane in r²SCAN+rVV10, while the polar one that it's set against isn't turned. The other methods mostly keep that orientation, which needn't be their lowest. The nearest checks against measurements follow, for r²SCAN+rVV10. The tetragonal phase's energy over the monoclinic's at 0 K, against the heats of that change in hot HfO2 and ZrO2: 28% too high on 2 values (mark 30%); the change is 98% off. This missed our marks. Whether the dopants with which one lab found a high remanent polarisation (Y, La, Sr, Ba, Nd, Sm and Er) favour polar over monoclinic HfO2, at 6.25%, more than those with a low one (Al, Ga, In, Mg, Co and Ni): 42 of 42 pairs go the right way. This met our marks. The order within either group wasn't tested. Which way HfO2's phases move with more Y, Sr, Ba, Mg or Ce, against experiment: 5 of 6 go the right way. This met our marks. The wrong one is Mg's."], "members": [{"member": "-2%", "r²SCAN+rVV10": -24.2, "r²SCAN": -39.0, "PBEsol": -39.5, "LDA": -26.0, "HSE06": -47.9}, {"member": "0%", "r²SCAN+rVV10": -24.8, "r²SCAN": -36.4, "PBEsol": -41.3, "LDA": -30.2, "HSE06": -46.3}, {"member": "2%", "r²SCAN+rVV10": -58.0, "r²SCAN": -73.3, "PBEsol": -75.3, "LDA": -65.2, "HSE06": -88.9}], "agreement": {"margin": 2.0, "all methods": {"on_each_member's_sign": {"agree": 3, "disagree": 0}, "on_each_pair's_order": {"agree": 2, "disagree": 1}}, "r²SCAN against r²SCAN+rVV10": {"on_each_member's_sign": {"agree": 3, "disagree": 0}, "on_each_pair's_order": {"agree": 2, "disagree": 0, "too_close_to_tell": 1}, "mean_difference": -13.9, "mean_absolute_difference_as_percent_of_the_mean_size": 39.0, "mean_absolute_difference_in_changes_between_members_as_percent_of_their_mean_size": 10.9}, "PBEsol against r²SCAN+rVV10": {"on_each_member's_sign": {"agree": 3, "disagree": 0}, "on_each_pair's_order": {"agree": 2, "disagree": 0, "too_close_to_tell": 1}, "mean_difference": -16.4, "mean_absolute_difference_as_percent_of_the_mean_size": 45.9, "mean_absolute_difference_in_changes_between_members_as_percent_of_their_mean_size": 5.9}, "LDA against r²SCAN+rVV10": {"on_each_member's_sign": {"agree": 3, "disagree": 0}, "on_each_pair's_order": {"agree": 2, "disagree": 0, "too_close_to_tell": 1}, "mean_difference": -4.8, "mean_absolute_difference_as_percent_of_the_mean_size": 13.5, "mean_absolute_difference_in_changes_between_members_as_percent_of_their_mean_size": 16.0}, "HSE06 against r²SCAN+rVV10": {"on_each_member's_sign": {"agree": 3, "disagree": 0}, "on_each_pair's_order": {"agree": 2, "disagree": 0, "too_close_to_tell": 1}, "mean_difference": -25.4, "mean_absolute_difference_as_percent_of_the_mean_size": 71.1, "mean_absolute_difference_in_changes_between_members_as_percent_of_their_mean_size": 27.8}}}, {"quantity": "the tetragonal (P4₂/nmc) phase's energy over that of the polar phase in the film's named orientation, in meV per formula unit", "methods_and_checks": ["DFT, from structures that the learned potential PET-MAD proposed. Each semilocal functional has its own relaxations, and any other method is a single point on those of r²SCAN+rVV10. A film is a bulk cell, strained from its own composition's stress-free polar phase. This phase takes its lowest orientation on that plane in r²SCAN+rVV10, while the polar one that it's set against isn't turned. The other methods mostly keep that orientation, which needn't be their lowest. The nearest checks against measurements follow, for r²SCAN+rVV10. The tetragonal phase's energy over the monoclinic's at 0 K, against the heats of that change in hot HfO2 and ZrO2: 28% too high on 2 values (mark 30%); the change is 98% off. This missed our marks. Whether the dopants with which one lab found a high remanent polarisation (Y, La, Sr, Ba, Nd, Sm and Er) favour polar over monoclinic HfO2, at 6.25%, more than those with a low one (Al, Ga, In, Mg, Co and Ni): 42 of 42 pairs go the right way. This met our marks. The order within either group wasn't tested. Which way HfO2's phases move with more Y, Sr, Ba, Mg or Ce, against experiment: 5 of 6 go the right way. This met our marks. The wrong one is Mg's."], "members": [{"member": "-2%", "r²SCAN+rVV10": 19.9, "r²SCAN": 24.5, "PBEsol": 17.6, "LDA": 1.2, "HSE06": 22.8}, {"member": "0%", "r²SCAN+rVV10": 28.5, "r²SCAN": 29.9, "PBEsol": 28.3, "LDA": 19.3, "HSE06": 30.1}, {"member": "2%", "note": "No value, as the tetragonal phase relaxed to a structure nearer to the polar phase."}], "agreement": {"margin": 2.0, "all methods": {"on_each_member's_sign": {"agree": 1, "disagree": 0, "too_close_to_tell": 1}, "on_each_pair's_order": {"agree": 1, "disagree": 0}}, "r²SCAN against r²SCAN+rVV10": {"on_each_member's_sign": {"agree": 2, "disagree": 0}, "on_each_pair's_order": {"agree": 1, "disagree": 0}, "mean_difference": 3.0, "mean_absolute_difference_as_percent_of_the_mean_size": 12.4, "mean_absolute_difference_in_changes_between_members_as_percent_of_their_mean_size": 37.2}, "PBEsol against r²SCAN+rVV10": {"on_each_member's_sign": {"agree": 2, "disagree": 0}, "on_each_pair's_order": {"agree": 1, "disagree": 0}, "mean_difference": -1.25, "mean_absolute_difference_as_percent_of_the_mean_size": 5.2, "mean_absolute_difference_in_changes_between_members_as_percent_of_their_mean_size": 24.4}, "LDA against r²SCAN+rVV10": {"on_each_member's_sign": {"agree": 1, "disagree": 0, "too_close_to_tell": 1}, "on_each_pair's_order": {"agree": 1, "disagree": 0}, "mean_difference": -13.9, "mean_absolute_difference_as_percent_of_the_mean_size": 57.6, "mean_absolute_difference_in_changes_between_members_as_percent_of_their_mean_size": 110.5}, "HSE06 against r²SCAN+rVV10": {"on_each_member's_sign": {"agree": 2, "disagree": 0}, "on_each_pair's_order": {"agree": 1, "disagree": 0}, "mean_difference": 2.25, "mean_absolute_difference_as_percent_of_the_mean_size": 9.3, "mean_absolute_difference_in_changes_between_members_as_percent_of_their_mean_size": 15.1}}}, {"quantity": "the best-oriented polar phase's energy over that of the polar phase in the film's named orientation, in meV per formula unit", "methods_and_checks": ["DFT, from structures that the learned potential PET-MAD proposed. Each semilocal functional has its own relaxations, and any other method is a single point on those of r²SCAN+rVV10. A film is a bulk cell, strained from its own composition's stress-free polar phase. This phase takes its lowest orientation on that plane in r²SCAN+rVV10, while the polar one that it's set against isn't turned. The other methods mostly keep that orientation, which needn't be their lowest. The nearest checks against measurements follow, for r²SCAN+rVV10. The tetragonal phase's energy over the monoclinic's at 0 K, against the heats of that change in hot HfO2 and ZrO2: 28% too high on 2 values (mark 30%); the change is 98% off. This missed our marks. Whether the dopants with which one lab found a high remanent polarisation (Y, La, Sr, Ba, Nd, Sm and Er) favour polar over monoclinic HfO2, at 6.25%, more than those with a low one (Al, Ga, In, Mg, Co and Ni): 42 of 42 pairs go the right way. This met our marks. The order within either group wasn't tested. Which way HfO2's phases move with more Y, Sr, Ba, Mg or Ce, against experiment: 5 of 6 go the right way. This met our marks. The wrong one is Mg's."], "members": [{"member": "-2%", "r²SCAN+rVV10": -20.9, "r²SCAN": -17.7, "PBEsol": -20.5, "LDA": -22.9, "HSE06": -19.6}, {"member": "0%", "r²SCAN+rVV10": 0.0, "r²SCAN": 0.0, "PBEsol": 0.0, "LDA": 0.0, "HSE06": 0.0}, {"member": "2%", "r²SCAN+rVV10": -12.0, "r²SCAN": -12.3, "PBEsol": -11.0, "LDA": -10.7, "HSE06": -13.1}], "agreement": {"margin": 2.0, "all methods": {"on_each_member's_sign": {"agree": 2, "disagree": 0, "too_close_to_tell": 1}, "on_each_pair's_order": {"agree": 3, "disagree": 0}}, "r²SCAN against r²SCAN+rVV10": {"on_each_member's_sign": {"agree": 2, "disagree": 0, "too_close_to_tell": 1}, "on_each_pair's_order": {"agree": 3, "disagree": 0}, "mean_difference": 0.967, "mean_absolute_difference_as_percent_of_the_mean_size": 10.6, "mean_absolute_difference_in_changes_between_members_as_percent_of_their_mean_size": 16.7}, "PBEsol against r²SCAN+rVV10": {"on_each_member's_sign": {"agree": 2, "disagree": 0, "too_close_to_tell": 1}, "on_each_pair's_order": {"agree": 3, "disagree": 0}, "mean_difference": 0.467, "mean_absolute_difference_as_percent_of_the_mean_size": 4.3, "mean_absolute_difference_in_changes_between_members_as_percent_of_their_mean_size": 4.8}, "LDA against r²SCAN+rVV10": {"on_each_member's_sign": {"agree": 2, "disagree": 0, "too_close_to_tell": 1}, "on_each_pair's_order": {"agree": 3, "disagree": 0}, "mean_difference": -0.233, "mean_absolute_difference_as_percent_of_the_mean_size": 10.0, "mean_absolute_difference_in_changes_between_members_as_percent_of_their_mean_size": 15.8}, "HSE06 against r²SCAN+rVV10": {"on_each_member's_sign": {"agree": 2, "disagree": 0, "too_close_to_tell": 1}, "on_each_pair's_order": {"agree": 3, "disagree": 0}, "mean_difference": 0.0667, "mean_absolute_difference_as_percent_of_the_mean_size": 7.3, "mean_absolute_difference_in_changes_between_members_as_percent_of_their_mean_size": 11.5}}}, {"quantity": "the polar phase's gap, in eV", "methods_and_checks": ["DFT, from structures that the learned potential PET-MAD proposed. Each semilocal functional has its own relaxations, and any other method is a single point on those of r²SCAN+rVV10. A film is a bulk cell, strained from its own composition's stress-free polar phase. The gap counts a defect's level. The nearest checks against measurements follow. The HSE06 gap, against a film of Hf0.5Zr0.5O2: 6% too high on 1 value (mark 10%). This met our marks."], "members": [{"member": "-2%", "r²SCAN+rVV10": 4.31, "r²SCAN": 4.27, "PBEsol": 3.65, "LDA": 3.71, "HSE06": 5.41}, {"member": "0%", "r²SCAN+rVV10": 4.2, "r²SCAN": 4.21, "PBEsol": 3.56, "LDA": 3.61, "HSE06": 5.3}, {"member": "2%", "r²SCAN+rVV10": 4.23, "r²SCAN": 4.28, "PBEsol": 3.56, "LDA": 3.56, "HSE06": 5.32}], "agreement": {"margin": 0.03, "all methods": {"on_each_member's_sign": {"agree": 3, "disagree": 0}, "on_each_pair's_order": {"agree": 1, "disagree": 1, "too_close_to_tell": 1}}, "r²SCAN against r²SCAN+rVV10": {"on_each_member's_sign": {"agree": 3, "disagree": 0}, "on_each_pair's_order": {"agree": 1, "disagree": 0, "too_close_to_tell": 2}, "mean_difference": 0.00667, "mean_absolute_difference_as_percent_of_the_mean_size": 0.8, "mean_absolute_difference_in_changes_between_members_as_percent_of_their_mean_size": 81.8}, "PBEsol against r²SCAN+rVV10": {"on_each_member's_sign": {"agree": 3, "disagree": 0}, "on_each_pair's_order": {"agree": 2, "disagree": 0, "too_close_to_tell": 1}, "mean_difference": -0.657, "mean_absolute_difference_as_percent_of_the_mean_size": 15.5, "mean_absolute_difference_in_changes_between_members_as_percent_of_their_mean_size": 27.3}, "LDA against r²SCAN+rVV10": {"on_each_member's_sign": {"agree": 3, "disagree": 0}, "on_each_pair's_order": {"agree": 2, "disagree": 0, "too_close_to_tell": 1}, "mean_difference": -0.62, "mean_absolute_difference_as_percent_of_the_mean_size": 14.6, "mean_absolute_difference_in_changes_between_members_as_percent_of_their_mean_size": 72.7}, "HSE06 against r²SCAN+rVV10": {"on_each_member's_sign": {"agree": 3, "disagree": 0}, "on_each_pair's_order": {"agree": 2, "disagree": 0, "too_close_to_tell": 1}, "mean_difference": 1.1, "mean_absolute_difference_as_percent_of_the_mean_size": 25.8, "mean_absolute_difference_in_changes_between_members_as_percent_of_their_mean_size": 9.1}}}, {"quantity": "the barrier to uniform reversal by the tetragonal structure, in meV per formula unit", "methods_and_checks": ["DFT, from structures that the learned potential PET-MAD proposed. Each semilocal functional has its own relaxations, and any other method is a single point on those of r²SCAN+rVV10. A film is a bulk cell, strained from its own composition's stress-free polar phase. A barrier is its top over the starting state, so it leaves out the larger climb from any lower structure on the way. Barriers have no measured values. The nearest checks against measurements follow, for r²SCAN+rVV10. The steepest slope of a uniform reversal's energy against its polarisation, on the route where it's least, against the coercive fields along c of (111) HfO2 films with Ce, Y or Zr: 7.7 times as large on 5 values (mark 50%). This missed our marks. Films switch by nuclei and moving walls."], "members": [{"member": "-2%", "r²SCAN+rVV10": 46.2, "r²SCAN": 45.5, "PBEsol": 41.9, "LDA": 37.8, "HSE06": 41.1}, {"member": "0%", "r²SCAN+rVV10": 43.0, "r²SCAN": 42.9, "PBEsol": 40.7, "LDA": 38.3, "HSE06": 40.9}, {"member": "2%", "note": "Its own record lists a doubt. In r²SCAN the band by the tetragonal structure falls into another phase, and has its top between two forms of that, so its top (31.8 meV per formula unit) isn't counted as this route's barrier. In PBEsol the band by the tetragonal structure falls into another phase, and has its top between two forms of that, so its top (31.4 meV per formula unit) isn't counted as this route's barrier. In r²SCAN+rVV10 the band by the tetragonal structure turns sharply at its highest image, which thus wasn't climbing when the band ended. So that barrier is only that image's height, and may be no saddle's.", "r²SCAN+rVV10": 37.4, "LDA": 39.4, "HSE06": 38.4}], "agreement": {"margin": 2.0, "all methods": {"on_each_member's_sign": {"agree": 3, "disagree": 0}, "on_each_pair's_order": {"agree": 0, "disagree": 0, "too_close_to_tell": 3}}, "LDA against r²SCAN+rVV10": {"on_each_member's_sign": {"agree": 3, "disagree": 0}, "on_each_pair's_order": {"agree": 0, "disagree": 0, "too_close_to_tell": 3}, "mean_difference": -3.7, "mean_absolute_difference_as_percent_of_the_mean_size": 11.9, "mean_absolute_difference_in_changes_between_members_as_percent_of_their_mean_size": 118.2}, "HSE06 against r²SCAN+rVV10": {"on_each_member's_sign": {"agree": 3, "disagree": 0}, "on_each_pair's_order": {"agree": 2, "disagree": 0, "too_close_to_tell": 1}, "mean_difference": -2.07, "mean_absolute_difference_as_percent_of_the_mean_size": 6.5, "mean_absolute_difference_in_changes_between_members_as_percent_of_their_mean_size": 69.3}, "r²SCAN against r²SCAN+rVV10": {"on_each_member's_sign": {"agree": 2, "disagree": 0}, "on_each_pair's_order": {"agree": 1, "disagree": 0}, "mean_difference": -0.4, "mean_absolute_difference_as_percent_of_the_mean_size": 0.9, "mean_absolute_difference_in_changes_between_members_as_percent_of_their_mean_size": 18.8}, "PBEsol against r²SCAN+rVV10": {"on_each_member's_sign": {"agree": 2, "disagree": 0}, "on_each_pair's_order": {"agree": 0, "disagree": 0, "too_close_to_tell": 1}, "mean_difference": -3.3, "mean_absolute_difference_as_percent_of_the_mean_size": 7.4, "mean_absolute_difference_in_changes_between_members_as_percent_of_their_mean_size": 62.5}}}, {"quantity": "the barrier to uniform reversal across the cation planes, in meV per formula unit", "methods_and_checks": ["DFT, from structures that the learned potential PET-MAD proposed. Each semilocal functional has its own relaxations, and any other method is a single point on those of r²SCAN+rVV10. A film is a bulk cell, strained from its own composition's stress-free polar phase. A barrier is its top over the starting state, so it leaves out the larger climb from any lower structure on the way. Barriers have no measured values. The nearest checks against measurements follow, for r²SCAN+rVV10. The steepest slope of a uniform reversal's energy against its polarisation, on the route where it's least, against the coercive fields along c of (111) HfO2 films with Ce, Y or Zr: 7.7 times as large on 5 values (mark 50%). This missed our marks. Films switch by nuclei and moving walls."], "members": [{"member": "-2%", "note": "Its own record lists a doubt. In PBEsol the band across the cation planes settled on another way than in r²SCAN+rVV10, so its top (116.4 meV per formula unit) isn't counted as this route's barrier. In LDA the band across the cation planes settled on another way than in r²SCAN+rVV10, so its top (114.5 meV per formula unit) isn't counted as this route's barrier.", "r²SCAN+rVV10": 121.0, "r²SCAN": 130.4, "HSE06": 149.3}, {"member": "0%", "r²SCAN+rVV10": 131.9, "r²SCAN": 146.9, "PBEsol": 136.9, "LDA": 131.9, "HSE06": 167.8}, {"member": "2%", "r²SCAN+rVV10": 145.1, "r²SCAN": 168.9, "PBEsol": 146.7, "LDA": 130.5, "HSE06": 192.9}], "agreement": {"margin": 2.0, "all methods": {"on_each_member's_sign": {"agree": 3, "disagree": 0}, "on_each_pair's_order": {"agree": 2, "disagree": 0, "too_close_to_tell": 1}}, "r²SCAN against r²SCAN+rVV10": {"on_each_member's_sign": {"agree": 3, "disagree": 0}, "on_each_pair's_order": {"agree": 3, "disagree": 0}, "mean_difference": 16.1, "mean_absolute_difference_as_percent_of_the_mean_size": 12.1, "mean_absolute_difference_in_changes_between_members_as_percent_of_their_mean_size": 59.8}, "HSE06 against r²SCAN+rVV10": {"on_each_member's_sign": {"agree": 3, "disagree": 0}, "on_each_pair's_order": {"agree": 3, "disagree": 0}, "mean_difference": 37.3, "mean_absolute_difference_as_percent_of_the_mean_size": 28.1, "mean_absolute_difference_in_changes_between_members_as_percent_of_their_mean_size": 80.9}, "PBEsol against r²SCAN+rVV10": {"on_each_member's_sign": {"agree": 2, "disagree": 0}, "on_each_pair's_order": {"agree": 1, "disagree": 0}, "mean_difference": 3.3, "mean_absolute_difference_as_percent_of_the_mean_size": 2.4, "mean_absolute_difference_in_changes_between_members_as_percent_of_their_mean_size": 25.8}, "LDA against r²SCAN+rVV10": {"on_each_member's_sign": {"agree": 2, "disagree": 0}, "on_each_pair's_order": {"agree": 0, "disagree": 0, "too_close_to_tell": 1}, "mean_difference": -7.3, "mean_absolute_difference_as_percent_of_the_mean_size": 5.3, "mean_absolute_difference_in_changes_between_members_as_percent_of_their_mean_size": 110.6}}}, {"quantity": "the barrier on the lowest free path found, in meV per formula unit", "methods_and_checks": ["DFT, from structures that the learned potential PET-MAD proposed. Each semilocal functional has its own relaxations, and any other method is a single point on those of r²SCAN+rVV10. A film is a bulk cell, strained from its own composition's stress-free polar phase. A barrier is its top over the starting state, so it leaves out the larger climb from any lower structure on the way. On a free path the rows of atoms needn't reverse in step, so its barrier depends on the cell's size. The main method is r²SCAN+rVV10. The other methods have only the saddle that is highest in the main one. Barriers have no measured values. The nearest checks against measurements follow, for r²SCAN+rVV10. The steepest slope of a uniform reversal's energy against its polarisation, on the route where it's least, against the coercive fields along c of (111) HfO2 films with Ce, Y or Zr: 7.7 times as large on 5 values (mark 50%). This missed our marks. Films switch by nuclei and moving walls."], "members": [{"member": "-2%", "note": "Its own record lists a doubt. In PET-MAD the free path passes through a structure 30 meV per formula unit below both polar states. The barrier that is given counts from the start, and the climb out of that structure is larger.", "r²SCAN+rVV10": 26.6, "r²SCAN": 27.7, "PBEsol": 26.4, "LDA": 28.4, "HSE06": 31.2}, {"member": "0%", "r²SCAN+rVV10": 35.0, "r²SCAN": 33.0, "PBEsol": 35.0, "LDA": 34.1, "HSE06": 31.4}, {"member": "2%", "note": "Its rows are in step at its top. Its own record lists a doubt. In PET-MAD the free path passes through a structure 60 meV per formula unit below both polar states. The barrier that is given counts from the start, and the climb out of that structure is larger. On the free path HSE06 has only a point at the r²SCAN+rVV10 top, and is much lower there. Its own top may lie elsewhere on that path and be higher.", "r²SCAN+rVV10": 11.6, "r²SCAN": 6.2, "PBEsol": 10.1, "LDA": 17.0, "HSE06": 2.2}], "agreement": {"margin": 2.0, "all methods": {"on_each_member's_sign": {"agree": 3, "disagree": 0}, "on_each_pair's_order": {"agree": 2, "disagree": 0, "too_close_to_tell": 1}}, "r²SCAN against r²SCAN+rVV10": {"on_each_member's_sign": {"agree": 3, "disagree": 0}, "on_each_pair's_order": {"agree": 3, "disagree": 0}, "mean_difference": -2.1, "mean_absolute_difference_as_percent_of_the_mean_size": 11.6, "mean_absolute_difference_in_changes_between_members_as_percent_of_their_mean_size": 27.8}, "PBEsol against r²SCAN+rVV10": {"on_each_member's_sign": {"agree": 3, "disagree": 0}, "on_each_pair's_order": {"agree": 3, "disagree": 0}, "mean_difference": -0.567, "mean_absolute_difference_as_percent_of_the_mean_size": 2.3, "mean_absolute_difference_in_changes_between_members_as_percent_of_their_mean_size": 6.4}, "LDA against r²SCAN+rVV10": {"on_each_member's_sign": {"agree": 3, "disagree": 0}, "on_each_pair's_order": {"agree": 3, "disagree": 0}, "mean_difference": 2.1, "mean_absolute_difference_as_percent_of_the_mean_size": 11.1, "mean_absolute_difference_in_changes_between_members_as_percent_of_their_mean_size": 26.9}, "HSE06 against r²SCAN+rVV10": {"on_each_member's_sign": {"agree": 3, "disagree": 0}, "on_each_pair's_order": {"agree": 2, "disagree": 0, "too_close_to_tell": 1}, "mean_difference": -2.8, "mean_absolute_difference_as_percent_of_the_mean_size": 24.0, "mean_absolute_difference_in_changes_between_members_as_percent_of_their_mean_size": 59.8}}}, {"quantity": "the polarisation that reverses by the tetragonal structure, in μC/cm²", "methods_and_checks": ["DFT, from structures that the learned potential PET-MAD proposed. Each semilocal functional has its own relaxations, and any other method is a single point on those of r²SCAN+rVV10. A film is a bulk cell, strained from its own composition's stress-free polar phase. The nearest checks against measurements follow, for r²SCAN+rVV10. The polarisation by the tetragonal route, against spontaneous ones inferred from Y-doped HfO2 films: 12% off on 3 values (mark 20%). This met our marks. That polarisation, against √3 times the remanent one of (111) HfO2 films with Ce, Y or Zr: 2.1 times as large on 5 values (mark 20%); the changes are 46% off; 2 of 2 go the right way. This missed our marks. A remanent value counts only the part of a film that is polar and switches."], "members": [{"member": "-2%", "r²SCAN+rVV10": 59.4, "r²SCAN": 57.5, "PBEsol": 59.7, "LDA": 60.9}, {"member": "0%", "r²SCAN+rVV10": 51.7, "r²SCAN": 48.6, "PBEsol": 52.4, "LDA": 54.9}, {"member": "2%", "r²SCAN+rVV10": 41.5, "r²SCAN": 37.7, "PBEsol": 42.9, "LDA": 47.2}], "agreement": {"margin": 0.3, "all methods": {"on_each_member's_sign": {"agree": 3, "disagree": 0}, "on_each_pair's_order": {"agree": 3, "disagree": 0}}, "r²SCAN against r²SCAN+rVV10": {"on_each_member's_sign": {"agree": 3, "disagree": 0}, "on_each_pair's_order": {"agree": 3, "disagree": 0}, "mean_difference": -2.93, "mean_absolute_difference_as_percent_of_the_mean_size": 5.8, "mean_absolute_difference_in_changes_between_members_as_percent_of_their_mean_size": 10.6}, "PBEsol against r²SCAN+rVV10": {"on_each_member's_sign": {"agree": 3, "disagree": 0}, "on_each_pair's_order": {"agree": 3, "disagree": 0}, "mean_difference": 0.8, "mean_absolute_difference_as_percent_of_the_mean_size": 1.6, "mean_absolute_difference_in_changes_between_members_as_percent_of_their_mean_size": 6.1}, "LDA against r²SCAN+rVV10": {"on_each_member's_sign": {"agree": 3, "disagree": 0}, "on_each_pair's_order": {"agree": 3, "disagree": 0}, "mean_difference": 3.47, "mean_absolute_difference_as_percent_of_the_mean_size": 6.8, "mean_absolute_difference_in_changes_between_members_as_percent_of_their_mean_size": 23.5}}}, {"quantity": "the polarisation that reverses across the cation planes, in μC/cm²", "methods_and_checks": ["DFT, from structures that the learned potential PET-MAD proposed. Each semilocal functional has its own relaxations, and any other method is a single point on those of r²SCAN+rVV10. A film is a bulk cell, strained from its own composition's stress-free polar phase. The nearest checks against measurements follow, for r²SCAN+rVV10. The polarisation by the tetragonal route, against spontaneous ones inferred from Y-doped HfO2 films: 12% off on 3 values (mark 20%). This met our marks. That polarisation, against √3 times the remanent one of (111) HfO2 films with Ce, Y or Zr: 2.1 times as large on 5 values (mark 20%); the changes are 46% off; 2 of 2 go the right way. This missed our marks. A remanent value counts only the part of a film that is polar and switches."], "members": [{"member": "-2%", "r²SCAN+rVV10": 65.7, "r²SCAN": 66.9, "PBEsol": 65.9, "LDA": 66.6}, {"member": "0%", "r²SCAN+rVV10": 68.6, "r²SCAN": 71.0, "PBEsol": 68.3, "LDA": 67.7}, {"member": "2%", "r²SCAN+rVV10": 74.1, "r²SCAN": 77.1, "PBEsol": 73.3, "LDA": 70.8}], "agreement": {"margin": 0.3, "all methods": {"on_each_member's_sign": {"agree": 3, "disagree": 0}, "on_each_pair's_order": {"agree": 3, "disagree": 0}}, "r²SCAN against r²SCAN+rVV10": {"on_each_member's_sign": {"agree": 3, "disagree": 0}, "on_each_pair's_order": {"agree": 3, "disagree": 0}, "mean_difference": 2.2, "mean_absolute_difference_as_percent_of_the_mean_size": 3.2, "mean_absolute_difference_in_changes_between_members_as_percent_of_their_mean_size": 21.4}, "PBEsol against r²SCAN+rVV10": {"on_each_member's_sign": {"agree": 3, "disagree": 0}, "on_each_pair's_order": {"agree": 3, "disagree": 0}, "mean_difference": -0.3, "mean_absolute_difference_as_percent_of_the_mean_size": 0.6, "mean_absolute_difference_in_changes_between_members_as_percent_of_their_mean_size": 11.9}, "LDA against r²SCAN+rVV10": {"on_each_member's_sign": {"agree": 3, "disagree": 0}, "on_each_pair's_order": {"agree": 3, "disagree": 0}, "mean_difference": -1.1, "mean_absolute_difference_as_percent_of_the_mean_size": 2.4, "mean_absolute_difference_in_changes_between_members_as_percent_of_their_mean_size": 50.0}}}]}